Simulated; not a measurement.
{"formula": "PaOI", "space_group": "R-3m", "property": "refractive index and optical absorption", "method": {"name": "r²SCAN+rVV10 by independent particles, moved to HSE06's gap, without excitons, local fields, phonons or spin–orbit coupling", "program": "dft", "known_error": "We have no test on magnets, and in our tests on 54 other crystals with direct gaps over 1.2 eV, it missed the refractive index measured below the gap by 3% on average."}, "notes": ["Spin–orbit coupling, which is left out, splits a partly filled f shell, and may change the gap and this spectrum markedly.", "The onsets share the error of HSE06's gap. We have no test on such magnets, and in our tests on four magnetic dioxides of actinides HSE06 missed the measured gap by 0.3 eV on average.", "The remaining notes are on the crystal's structure and ground state.", "Few compounds of Pa have been made, so a missing competing phase is likelier than usual.", "A partly filled 5f shell has several states in r²SCAN, and a calculation can end in one that is up to 0.1 eV per atom above the lowest, with another gap and another ranking of the magnetic orders.", "r²SCAN puts the filled 5f levels of protactinium too high and the empty ones too low, so the real gap may be much wider than r²SCAN's, as it was by 1.5 to 2 eV in our tests of three dioxides.", "r²SCAN+rVV10 can choose the wrong magnetic order, or give one to a crystal that really has none."], "caution": "Some of these results are doubtful; see the notes after them.", "values": {"refractive_index_at_long_wavelengths": 3.74, "electronic_permittivity": 14.0, "refractive_index_at_589_nm": 2.47, "refractive_index_at_589_nm_by_polarisation": {"across c": 2.81, "along c": 1.6}, "birefringence_at_long_wavelengths": 0.562, "birefringence_at_589_nm": 1.371, "abbe_number": null, "onset_of_direct_absorption_at_1_per_μm_eV": 0.8, "onset_above_band_gap_eV": 0.05, "onset_of_direct_absorption_at_10_per_μm_eV": 0.88, "direct_absorption_at_589_nm_per_μm": 34, "efficiency_of_an_ideal_solar_cell_0.5_μm_thick_by_direct_absorption_percent": 23.2}, "structure": {"cell": {"a": 3.97, "c": 32.462}, "sites": [["Pa", "6c", 0, 0, 0.2082], ["O", "6c", 0, 0, 0.1348], ["I", "6c", 0, 0, 0.3871]], "relaxed_in": "r²SCAN+rVV10", "starting_structure": "a calculated one from the Alexandria database"}, "ground_state": {"method": "r²SCAN+rVV10", "program": "dft", "energy_above_hull_meV_per_atom": 16, "magnetic_order": "antiferromagnetic"}, "notes_on_the_results": {"notes": ["Every transition is moved up by 0.48 eV, which makes the least direct gap 0.80 eV, as in HSE06. The band gap in HSE06 is 0.74 eV, and without phonons nothing is absorbed between the two.", "The transition across r²SCAN+rVV10's least direct gap is weak: its Kane energy 2|p|²/m is 0.04 eV, as a mean over polarisations (0.06 across c and 0.00 along c). No transition at that point up to 3.0 eV higher has a mean Kane energy of 1 eV. But absorption is strong just above that gap, so the transition across the least direct gap doesn't describe the edge.", "The polarisations' onsets lie close together: their spread, from where one reaches 1 per μm to where all do, is 0.04 eV.", "Up to 8 eV, the mean ε₂, smoothed by 0.1 eV, has peaks of 16 at 1.1 eV and 5.3 at 5.1 eV.", "Light of 589 nm lies above the direct gap, so the index there is the real part of a complex one, which we haven't tested and which can change fast with the wavelength. The mean index doesn't rise from 656 nm to 486, where it is 2.13 and 1.77, so it has no Abbe number.", "Sunlight (AM1.5G) offers 58.3 mA/cm² above the band gap of 0.74 eV, of which a film 500 nm thick on a mirror, with no reflection at its front, absorbs 54.7 by direct transitions. With only the radiative loss of a perfect absorber with that gap, a film's efficiency would be 23.2%. That is as uncertain as the absorption near the edge.", "The shift exceeds the gap that it corrects, so the strength of the absorption near the edge is uncertain. Where that absorption is strong, the index is uncertain too, even at long wavelengths. In a magnet one shift for all transitions is crude, and those within an ion's own shell, which colour many such crystals, are missing. Its magnetic order, with its orbitals, has less symmetry than the given structure, and so adds to any difference between polarisations. Domains, or warmth, would average that part out. Local fields would lower the index and the absorption most for light polarised perpendicular to its layers. In our tests on four layered semiconductors, that index less the one within the layers was 0.2 to 0.6 too high, so a large birefringence may be half the real one, and a small one many times too small or of the wrong sign. With Pa, spin–orbit coupling could lower the edge by anything from almost nothing to about 1.2 eV, and no value from this spectrum is corrected for that. If p, d or f levels of Pa and I form a band edge, spin–orbit coupling mixes them, which can brighten a weak or forbidden transition, though not one that parity forbids. r²SCAN+rVV10 misplaces the f levels of Pa, so the transitions from or to them are unreliable.", "The order of its spins splits polarisations that the given structure makes alike, so the spread of the onsets is unsure, and the birefringence may owe something to that order.", "The remaining notes are on the crystal's structure and ground state.", "The ground state's moments on protactinium are the spins alone, without the orbital moments that spin–orbit coupling brings. The real moments on protactinium, and their order, may be quite different, or they may vanish.", "In its magnetic order, a distortion strains the crystal by up to 0.3% and shifts atoms by up to 0.07 Å, which is averaged out in the structure that is given.", "The ground state's band edges weren't searched for again with spin–orbit coupling, so its gap with that may be too wide."]}, "run_times": {"this_property": ["HSE06 single point with band energies, 3 runs (24 atoms, 20 k-points, bands at 8 k-points, spin-polarised): 33 min to 1.8 h each on 32 vCPUs (AMD EPYC), summing to 3.9 h.", "PBEsol+U single point, 2 runs (24 atoms, 12 k-points, spin-polarised): 93 s to 10 min each on 4 vCPUs (Intel Xeon).", "PBEsol+U search for the lowest filling of the orbitals (24 atoms, 12 k-points, spin-polarised, light settings): 6.1 min on 16 vCPUs (AMD EPYC).", "r²SCAN+rVV10 single point with independent-particle optics (24 atoms, 400 k-points, 204 empty bands, k·p interpolation between the k-points, spin-polarised): 70 min on 32 vCPUs (AMD EPYC).", "r²SCAN+rVV10 single point with independent-particle optics (24 atoms, 400 k-points, 1 k-point for the optics, 126 empty bands, spin-polarised): 7.7 min on 16 vCPUs (Intel Xeon).", "Together these used 168 vCPU-hours."]}}